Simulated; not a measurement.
{"formula": "C14H10ClN3O3S", "space_group": "P-1", "property": "orbital make-up of the electronic states", "method": {"name": "r²SCAN+rVV10, with Löwdin's projections of the states", "program": "our DFT code", "known_error": "In our tests on 61 crystals, our DFT code and VASP agreed within 0.05 eV on a centre and 1 point on a share nine times in ten, but another choice of orbitals often changes a share by 10 to 60% of itself, and typically moves a centre by 0.1 eV, or by 0.3 for an early metal's d and 0.7 for a metal's p."}, "notes": ["Our DFT code projects the states on free atoms' orbitals, made orthogonal by Löwdin's method, and our own script averages over energy, so counts and shares are approximate.", "A shell's centre is the mean energy of the middle 80% of its filled states, over all its element's atoms, and its marks are the means around their 10% and 90% points. Its count includes its share of the bonds, so a formally empty shell has one too.", "Energies are from the valence-band top, and states are counted down to −12 eV. A shell may have gaps between its marks, so its centre is a mean and needn't be a level. Weight in a distant band can pull a mark far out, and the centre too.", "The shares of the highest filled and the lowest empty state are means over any states that are degenerate with them. Those within 0.3 eV can differ, since a flatter band nearby can outweigh that state.", "The rest of the states lies in shells that aren't named, such as most elements' outer s, or in no orbital, as between the atoms.", "The remaining notes are on the crystal's structure and ground state.", "In a crystal of molecules, the gap in r²SCAN+rVV10 was typically 35 to 45% narrower than by G₀W₀ in our tests."], "caution": "Some of these results are doubtful; see the notes after them.", "structure": {"cell": {"a": 5.755, "b": 9.844, "c": 12.729, "alpha": 89.41, "beta": 97.38, "gamma": 103.77}, "sites": [["C", "2i", 0.0218, 0.1232, 0.1367], ["C", "2i", 0.0486, 0.2126, 0.7675], ["C", "2i", 0.0596, 0.3026, 0.8525], ["C", "2i", 0.0714, 0.2576, 0.2995], ["C", "2i", 0.101, 0.6127, 0.1449], ["C", "2i", 0.1268, 0.6902, 0.7404], ["C", "2i", 0.1436, 0.1631, 0.2369], ["C", "2i", 0.1305, 0.793, 0.3168], ["C", "2i", 0.1754, 0.8238, 0.9016], ["C", "2i", 0.2059, 0.2956, 0.407], ["C", "2i", 0.2505, 0.7301, 0.8404], ["C", "2i", 0.2803, 0.6193, 0.2298], ["C", "2i", 0.2959, 0.7102, 0.3149], ["C", "2i", 0.3696, 0.1676, 0.5585], ["H", "2i", 0.0808, 0.0502, 0.0893], ["H", "2i", 0.0889, 0.5442, 0.0778], ["H", "2i", 0.1077, 0.0882, 0.4381], ["H", "2i", 0.143, 0.86, 0.3853], ["H", "2i", 0.1793, 0.1498, 0.7674], ["H", "2i", 0.2964, 0.1211, 0.2677], ["H", "2i", 0.2749, 0.8549, 0.9791], ["H", "2i", 0.4053, 0.6897, 0.8702], ["H", "2i", 0.4088, 0.5547, 0.23], ["H", "2i", 0.4899, 0.6223, 0.4369], ["O", "2i", 0.275, 0.3969, 0.0113], ["O", "2i", 0.2914, 0.4149, 0.4412], ["O", "2i", 0.3657, 0.2182, 0.9439], ["N", "2i", 0.2291, 0.1785, 0.464], ["N", "2i", 0.2464, 0.3067, 0.9418], ["N", "2i", 0.4763, 0.7146, 0.402], ["S", "2i", 0.3314, 0.0107, 0.6149], ["Cl", "2i", 0.2338, 0.5828, 0.6611]], "relaxed_in": "r²SCAN+rVV10", "starting_structure": "a measured one from the Crystallography Open Database"}, "values": {"filled_shells": {"C 2p": {"electrons_per_atom": 2.7, "centre_eV": -5.05, "lower_mark_eV": -9.8, "upper_mark_eV": -1.2}, "H 1s": {"electrons_per_atom": 0.6, "centre_eV": -6.21, "lower_mark_eV": -10.1, "upper_mark_eV": -3.4}, "O 2p": {"electrons_per_atom": 4.4, "centre_eV": -3.7, "lower_mark_eV": -8.3, "upper_mark_eV": -1.3}, "N 2p": {"electrons_per_atom": 3.0, "centre_eV": -6.6, "lower_mark_eV": -10.2, "upper_mark_eV": -1.4}, "S 3p": {"electrons_per_atom": 4.4, "centre_eV": -1.14, "lower_mark_eV": -4.7, "upper_mark_eV": 0.0}, "Cl 3p": {"electrons_per_atom": 5.1, "centre_eV": -3.15, "lower_mark_eV": -6.4, "upper_mark_eV": -1.2}}, "shares_within_0.3_eV_of_the_valence_band_top_percent": {"S 3p": 74, "C 2p": 12, "N 2p": 8, "O 2p": 3, "H 1s": 1, "the rest": 2}, "shares_within_0.3_eV_of_the_conduction_band_bottom_percent": {"O 2p": 39, "C 2p": 32, "N 2p": 24, "S 3p": 2, "the rest": 3}, "shares_of_the_highest_filled_state_percent": {"S 3p": 80, "C 2p": 11, "N 2p": 4, "O 2p": 2, "H 1s": 1, "the rest": 2}, "shares_of_the_lowest_empty_state_percent": {"O 2p": 38, "C 2p": 34, "N 2p": 23, "S 3p": 2, "the rest": 3}}, "ground_state": {"method": "r²SCAN+rVV10", "program": "our DFT code", "energy_above_hull_meV_per_atom": 353, "magnetic_order": "none"}, "notes_on_the_results": {"notes": ["What a shell has below the lowest energy that is counted, as in the 2s bands of N, O and F, is left out, so its count can be short. That limit may run through a band here, so the marks and centres of H 1s and N 2p may depend on it.", "The remaining notes are on the crystal's structure and ground state.", "Its volume ends 7% smaller than in the measured structure from which it began. The calculation leaves out thermal and zero-point expansion."]}, "run_times": {"this_property": ["Our DFT code, r²SCAN+rVV10 single point with density of states (64 atoms, 45 k-points, 300-point k-mesh for the density of states): 3.4 min on 16 vCPUs (Intel Xeon)."]}}